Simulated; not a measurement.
{"formula": "Y3AlC", "space_group": "Pm-3m", "property": "Seebeck coefficient against doping and temperature", "of": {"carriers": "holes"}, "method": {"name": "Boltzmann equation at a constant relaxation time, on HSE06's bands with spin–orbit coupling, as our own script fitted them to its levels and r²SCAN's", "program": "The DFT code and BoltzTraP2 26.3.1", "known_error": "In our tests on five undoped semimetals at 300 K, it had the wrong sign in two, and missed the measured coefficients by 8 to 79 μV/K, while it gave another, Fe₂VAl, a false gap of about 1 eV. In later tests with the DFT code on ScAs and WSi₂, whose bands overlap by over 1 eV, it had the right signs, and missed their small coefficients by up to 7 μV/K. Our only test on a doped crystal whose bands overlap by over 0.1 eV in r²SCAN was Cu₃SbSe₄, which is really a semiconductor, and there it missed measured coefficients by up to 370 μV/K."}, "notes": ["BoltzTraP2 interpolated the bands from 201 k-points that symmetry leaves distinct, and misses further points near the edges by about 2 meV.", "Each mass is that of one parabolic band with as many holes and the same conductivity or Seebeck coefficient. Those are of the holes alone, and count the undoped crystal's own among them.", "While one sign of carrier conducts, the coefficient depends on how the relaxation time changes with energy, and not on its length. The second set of values has scattering in proportion to the density of states, which in doped crystals missed measurements by more, nearly always falling short, and sometimes had the wrong sign. Among undoped semimetals it had the measured sign in CoSi, NbP, NbAs, TaAs and ScAs, but on r²SCAN's bands not in Fe₂VAl.", "Doping only moves the Fermi level in the static crystal's bands, which is crude at 10²¹ per cm³. Phonon drag and polarons are left out, and whether the crystal can be so doped or so heated isn't calculated."], "caution": "Some of these results are doubtful; see the notes after them.", "values": {"net_doping_per_cm3": [1e+18, 1e+19, 1e+20, 1e+21], "seebeck_coefficient_microvolt_per_K": {"300 K": [-32, -31, -8, 37], "600 K": [-30, -28, -7, 73], "900 K": [-22, -21, -4, 91]}, "seebeck_coefficient_with_scattering_by_density_of_states_microvolt_per_K": {"300 K": [14, 15, 18, -34], "600 K": [12, 12, 14, -42], "900 K": [0, 0, 0, -33]}, "conductivity_over_relaxation_time_1e18_per_ohm_m_s": {"300 K": [16, 16, 14, 35], "600 K": [19, 19, 18, 35], "900 K": [23, 23, 22, 34]}, "undoped_seebeck_coefficient_microvolt_per_K": {"300 K": -32, "600 K": -30, "900 K": -23}, "undoped_seebeck_coefficient_with_scattering_by_density_of_states_microvolt_per_K": {"300 K": 14, "600 K": 12, "900 K": 0}, "undoped_conductivity_over_relaxation_time_1e18_per_ohm_m_s": {"300 K": 16, "600 K": 19, "900 K": 23}, "undoped_carriers_of_each_sign_per_cm3": {"300 K": 9.3e+19, "600 K": 1.3e+20, "900 K": 2.1e+20}, "fermi_level_below_the_valence_band_top_eV": {"300 K": [0.14, 0.14, 0.17, 0.43], "600 K": [0.15, 0.15, 0.18, 0.4], "900 K": [0.15, 0.15, 0.18, 0.36]}, "conductivity_mass_in_electron_masses": {"300 K": [0.41, 0.41, 0.43, 0.81], "600 K": [0.46, 0.47, 0.48, 0.82], "900 K": [0.58, 0.58, 0.6, 0.89]}, "seebeck_mass_in_electron_masses": {"300 K": [0.52, 0.53, 0.57, 1.2], "600 K": [0.6, 0.6, 0.63, 1.3], "900 K": [0.78, 0.78, 0.82, 1.4]}, "highest_power_factor_over_relaxation_time_1e10_W_per_m_K2_s": {"300 K": 4.8, "600 K": 18, "900 K": 28}, "doping_at_that_power_factor_per_cm3": {"300 K": 1e+21, "600 K": 1e+21, "900 K": 1e+21}, "seebeck_coefficient_at_that_power_factor_microvolt_per_K": {"300 K": 37, "600 K": 73, "900 K": 91}, "overlap_of_these_bands_eV": 0.27}, "structure": {"cell": {"a": 4.887}, "sites": [["Y", "3c", 0, 0.5, 0.5], ["Al", "1a", 0, 0, 0], ["C", "1b", 0.5, 0.5, 0.5]], "relaxed_in": "r²SCAN", "starting_structure": "a calculated one from the Materials Project"}, "ground_state": {"method": "r²SCAN", "program": "dft", "energy_above_hull_meV_per_atom": 0, "magnetic_order": "none"}, "notes_on_the_results": {"notes": ["The bands are r²SCAN's, corrected by a fit to HSE06's own levels at 76 k-points. Near the edges the fit misses a point that is left out of it by about 10 meV, on average.", "The bands have an overlap of 0.27 eV, against an overlap of 0.17 eV in r²SCAN with spin–orbit coupling. A narrow gap or an overlap can change much with the method, and these results with it.", "Within 0.3 eV of their top, the valence bands have maxima at Γ (one valley).", "If the real crystal has a gap, even HSE06 may leave it too narrow or closed, since the structure was relaxed without one, which can move the bonds that set it.", "The undoped crystal's own electrons and holes change the coefficient by 10 μV/K or more up to 10²⁰ per cm³ at 300 K, up to 10²⁰ at 600 K and up to 10²¹ at 900 K, and the second set's often at heavier doping and lower temperature too. Those values, of which some even have their sign reversed, hang on the overlap, and on giving electrons and holes the same relaxation time.", "The undoped values hang on the overlap, and the coefficient above all on the assumption that electrons and holes have the same relaxation time. At 300 and 600 K the two sets disagree even in its sign, so the bands alone don't settle it.", "The highest power factor is sought among the dopings of 10¹⁷ to 10²¹ per cm³ that give the coefficient the carriers' own sign, and leave the Fermi level within 0.5 eV of the overlap. At 300, 600 and 900 K it is still rising at one of those limits. At 300, 600 and 900 K its coefficient is under 100 μV/K in size, so the carriers' own conduction of heat would leave a poor thermoelectric.", "The remaining notes are on the crystal's structure and ground state.", "The ground state's bands, in r²SCAN, touch or overlap only slightly, and that functional can close a real gap."]}, "run_times": {"this_property": ["r²SCAN+SOC single point with band energies, 4 runs (5 atoms, 500 k-points): from 12 s (bands at 8 k-points) to 14 s (bands at 29 k-points) on 4 vCPUs (AMD EPYC), summing to 52 s.", "r²SCAN+SOC single point with band energies, 3 runs (5 atoms, 500 k-points): from 10 s (bands at 55 k-points) to 11 s (bands at 51 k-points) on 16 vCPUs (AMD EPYC), summing to 31 s.", "Gaussian-process model of a hybrid's correction to the bands, 4 runs: 1 to 2 s each on 4 vCPUs, summing to 6 s.", "HSE06+SOC single point with band energies, 3 runs (5 atoms, 54 k-points, light settings): from 3.0 min (bands at 20 k-points) to 5.1 min (bands at 28 k-points) on 16 vCPUs (AMD EPYC), summing to 12 min.", "BoltzTraP2, band interpolation and Boltzmann transport (5 atoms, 8 bands, 201 irreducible k-points): 10 s on 4 vCPUs (AMD EPYC).", "BoltzTraP2, band interpolation and search for valleys (5 atoms, 8 bands, 201 irreducible k-points): 8 s on 4 vCPUs (AMD EPYC).", "Together these used 3.3 vCPU-hours."]}}